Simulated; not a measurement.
{"series": "Capture at the levels of Sr_Al in wurtzite AlN", "what_changes": "the charge", "about": "These values are gathered from the members' own records, and the series may have further members that aren't given here. A pair of members is compared in the methods that have both. The methods disagree on it if two put it in opposite orders, each by more than any stated margin, and it's otherwise too close to tell if one is within that margin. Signs are counted likewise. A percentage is null where the mean size is within the margin. Agreement between methods doesn't show that they're right.", "quantities": [{"quantity": "the level above the valence band, in eV", "methods_and_checks": ["DFT, in supercells of 120 to 224 sites, with the screened hybrid HSE06, r²SCAN with 1/ε∞ of exact exchange (DD-r²SCAN), the middle-range hybrid HISS and plain r²SCAN. Each has its own band edges and its own curves, along the line between the two charges' minima. A small v is a vacancy. HSE06's levels passed their lab check, missing 55 measured ones, mostly in Si, Ge and GaN, by 0.13 eV on average (10% of the gap), while HISS's and r²SCAN's failed it. HSE06's differences within a host missed by 0.14 eV, nearly their own mean size, its only three in oxides were about 0.4 eV too shallow, and no gate oxide or silicon nitride was checked."], "members": [{"member": "(+2/+1)", "note": "Its own record has further notes. It's outside the gap in r²SCAN.", "HSE06": 0.24, "DD-r²SCAN": 0.78, "HISS": 0.68, "r²SCAN": -0.19}, {"member": "(+1/0)", "note": "Its own record has further notes.", "HSE06": 0.73, "DD-r²SCAN": 1.28, "HISS": 1.19, "r²SCAN": 0.29}, {"member": "(0/-1)", "note": "Its own record has further notes.", "HSE06": 1.29, "DD-r²SCAN": 1.84, "HISS": 1.75, "r²SCAN": 0.86}], "agreement": {"margin": 0.03, "all methods": {"on_each_member's_sign": {"agree": 2}, "on_each_pair's_order": {"agree": 3, "disagree": 0}}, "DD-r²SCAN against HSE06": {"on_each_member's_sign": {"agree": 3, "disagree": 0}, "on_each_pair's_order": {"agree": 3, "disagree": 0}, "mean_difference": 0.547, "mean_absolute_difference_as_percent_of_the_mean_size": 72.6}, "HISS against HSE06": {"on_each_member's_sign": {"agree": 3, "disagree": 0}, "on_each_pair's_order": {"agree": 3, "disagree": 0}, "mean_difference": 0.453, "mean_absolute_difference_as_percent_of_the_mean_size": 60.2, "mean_absolute_difference_in_changes_between_members_as_percent_of_their_mean_size": 1.9}, "r²SCAN against HSE06": {"on_each_member's_sign": {"agree": 2}, "on_each_pair's_order": {"agree": 3, "disagree": 0}, "mean_difference": -0.433, "mean_absolute_difference_as_percent_of_the_mean_size": 57.5}}}, {"quantity": "the mean of the two charges' relaxation energies, in eV", "methods_and_checks": ["DFT, in supercells of 120 to 224 sites, with the screened hybrid HSE06, r²SCAN with 1/ε∞ of exact exchange (DD-r²SCAN), the middle-range hybrid HISS and plain r²SCAN. Each has its own band edges and its own curves, along the line between the two charges' minima. A small v is a vacancy. These missed their lab check: 20 in HSE06, mostly in GaN, were too large by 0.17 eV on average (53% of their mean), as an offset and not a factor, though changes within a host were good to 28%."], "members": [{"member": "(+2/+1)", "note": "Its own record has further notes.", "HSE06": 0.66, "DD-r²SCAN": 0.84, "HISS": 0.9, "r²SCAN": 0.42}, {"member": "(+1/0)", "note": "Its own record has further notes.", "HSE06": 0.69, "DD-r²SCAN": 0.85, "HISS": 0.91, "r²SCAN": 0.43}, {"member": "(0/-1)", "note": "Its own record has further notes.", "HSE06": 0.78, "DD-r²SCAN": 0.89, "HISS": 0.94, "r²SCAN": 0.59}], "agreement": {"margin": 0.03, "all methods": {"on_each_member's_sign": {"agree": 3, "disagree": 0}, "on_each_pair's_order": {"disagree": 0, "too_close_to_tell": 2}}, "DD-r²SCAN against HSE06": {"on_each_member's_sign": {"agree": 3, "disagree": 0}, "on_each_pair's_order": {"agree": 2, "disagree": 0}, "mean_difference": 0.15, "mean_absolute_difference_as_percent_of_the_mean_size": 21.1, "mean_absolute_difference_in_changes_between_members_as_percent_of_their_mean_size": 58.3}, "HISS against HSE06": {"on_each_member's_sign": {"agree": 3, "disagree": 0}, "on_each_pair's_order": {"disagree": 0, "too_close_to_tell": 2}, "mean_difference": 0.207, "mean_absolute_difference_as_percent_of_the_mean_size": 29.1, "mean_absolute_difference_in_changes_between_members_as_percent_of_their_mean_size": 66.7}, "r²SCAN against HSE06": {"on_each_member's_sign": {"agree": 3, "disagree": 0}, "on_each_pair's_order": {"agree": 2, "disagree": 0}, "mean_difference": -0.23, "mean_absolute_difference_as_percent_of_the_mean_size": 32.4, "mean_absolute_difference_in_changes_between_members_as_percent_of_their_mean_size": 58.3}}}, {"quantity": "the classical barrier to capturing a hole, in eV, where the level is in the gap and the curves give one under 2.5", "methods_and_checks": ["DFT, in supercells of 120 to 224 sites, with the screened hybrid HSE06, r²SCAN with 1/ε∞ of exact exchange (DD-r²SCAN), the middle-range hybrid HISS and plain r²SCAN. Each has its own band edges and its own curves, along the line between the two charges' minima. A small v is a vacancy. These missed their lab check: half of 16 in HSE06 were 0.12 to 2.3 eV where the measured activation energy is under 0.09, so a high one doesn't show that the real capture is slow."], "members": [{"member": "(+2/+1)", "note": "Its own record has further notes.", "HSE06": 0.09, "DD-r²SCAN": 0.0, "HISS": 0.01}, {"member": "(+1/0)", "note": "Its own record has further notes. HSE06's, DD-r²SCAN's and HISS's rest on an extended curve.", "HSE06": 0.0, "DD-r²SCAN": 0.07, "HISS": 0.02, "r²SCAN": 0.01}, {"member": "(0/-1)", "note": "Its own record has further notes. HSE06's, DD-r²SCAN's, HISS's and r²SCAN's rest on an extended curve."}]}]}